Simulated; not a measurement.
{"formula": "CrPd15Sn4", "space_group": "P4/mmm", "property": "Mössbauer parameters", "of": {"nucleus": "119Sn"}, "method": {"name": "r²SCAN", "program": "dft", "known_error": "In our tests its isomer shifts missed 27 measured ones by 0.12 mm/s on average, and its splittings were typically a quarter off, and too large for tin(II)."}, "notes": ["The parameters are for atoms at rest. Velocities are for the γ ray of 23.87 keV. The splitting has the sign of eQVzz, for the excited level's tabulated quadrupole moment Q of −132 mb (Stone, IAEA, INDC(NDS)-0833, 2021). A site's number counts its element's sites in the structure's order.", "The hyperfine field rests on the calculated magnetic order, leaves out its orbital and dipolar parts, and isn't given as a value. At Sb in Pd₂MnSb it was 15% too large (Phys. Rev. C 13, OSTI 7362589).", "The isomer shift is against CaSnO₃ or SnO₂, from the density at the nucleus by a straight line that is fitted to the measured shifts of 27 sites. How well it ranks similar crystals hasn't been tested.", "Spin–orbit coupling is left out, which can move the gradients at and beside Sn. In our tests it moved some heavy elements' by next to nothing, and Bi's in Bi₂Se₃ by over half.", "The gradients are those of the magnetic state, whose order, uneven filling of the orbitals or slight distortion can give a site a gradient or an asymmetry that the structure's symmetry forbids.", "The remaining notes are on the crystal's structure and ground state.", "r²SCAN puts the magnetic metals Cr, Fe and Co too low in energy beside many of their compounds, so one that has been made can seem unstable, most of all where that element is among its competing phases.", "r²SCAN can give a metal moments that are too large, or that the real one lacks, and can choose the wrong order."], "values": {"sites": {"Sn1": {"isomer_shift_mm_per_s": 1.68, "quadrupole_splitting_mm_per_s": 0.03, "Vzz_1e21_V_per_m2": -0.4, "asymmetry": 0, "Vzz_axis": "along c", "contact_hyperfine_field_T": null}, "Sn2": {"isomer_shift_mm_per_s": 1.7, "quadrupole_splitting_mm_per_s": 0.01, "Vzz_1e21_V_per_m2": -0.064, "asymmetry": 0, "Vzz_axis": "along c", "contact_hyperfine_field_T": null}}, "mean_isomer_shift_mm_per_s": 1.69}, "structure": {"cell": {"a": 3.993, "c": 19.793}, "sites": [["Cr", "1a", 0, 0, 0], ["Pd", "1c", 0.5, 0.5, 0], ["Pd", "2e", 0, 0.5, 0.5], ["Pd", "2h", 0.5, 0.5, 0.1964], ["Pd", "2h", 0.5, 0.5, 0.3985], ["Pd", "4i", 0, 0.5, 0.0959], ["Pd", "4i", 0, 0.5, 0.2973], ["Sn", "2g", 0, 0, 0.1964], ["Sn", "2g", 0, 0, 0.3989]], "relaxed_in": "r²SCAN", "starting_structure": "a calculated one from the Alexandria database"}, "ground_state": {"method": "r²SCAN", "program": "dft", "energy_above_hull_meV_per_atom": 12, "magnetic_order": "antiferromagnetic"}, "notes_on_the_results": {"notes": ["At Sn1 the calculation gives a contact hyperfine field of size 32.4 T.", "At Sn2 the calculation gives a contact hyperfine field of size 0.7 T.", "By Löwdin's projections, Sn1's valence shell holds 1.42 s and 2.49 p electrons, of which the p orbital along the axis of Vzz holds 0.84 electrons, and the two across it 0.82 each on average; Sn2's valence shell holds 1.42 s and 2.47 p electrons, of which the p orbital along the axis of Vzz holds 0.83 electrons, and the two across it 0.82 each on average. These counts move charge from anions to cations, so they compare only between sites with like neighbours, and to about 0.03 electron. In our tests an imbalance of under 0.2 electron followed the gradient poorly. In a few test crystals an s electron was worth about +3.6 mm/s of shift, and a p electron −0.4."]}, "run_times": {"this_property": ["r²SCAN single point with electric field gradients, 2 runs (40 atoms, spin-polarised): 3.5 min (243 k-points) and 4.0 min (128 k-points) on 16 vCPUs (Intel Xeon).", "r²SCAN single point (40 atoms, 200 k-points, spin-polarised): 4.7 min on 16 vCPUs (Intel Xeon).", "Together these used 3.3 vCPU-hours."]}}